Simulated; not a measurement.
{"formula": "Rh2Pd", "space_group": "P-3m1", "property": "electric field gradients and quadrupole couplings", "method": {"name": "r²SCAN", "program": "our DFT code", "known_error": "In our tests on 74 crystals, 83 quadrupole couplings of various elements lay typically 10% from the measured ones, and within 25% four times in five, though small ones can be far off."}, "notes": ["The gradients are for atoms at rest. Vzz is the tensor's principal value of largest size. A coupling is the size of eQVzz/h, for the isotope's tabulated quadrupole moment Q (Stone, IAEA, INDC(NDS)-0833, 2021).", "The gradient at Pd is what is left of large parts that cancel. In our repeats of gradients over 0.3 × 10²¹ V/m² that passed our other checks, our DFT code's and VASP's sizes differed by over a quarter at 3 of 36 sites of Pd and 12 of 55 of Pt."], "caution": "Some of these results are doubtful; see the notes after them.", "values": {"sites": {"Rh": {"Vzz_1e21_V_per_m2": 0.21, "asymmetry": 0.0}, "Pd": {"Vzz_1e21_V_per_m2": 2.77, "asymmetry": 0.0, "Vzz_axis": "along c", "isotope": "105Pd", "quadrupole_coupling_size_MHz": 44.3, "highest_NQR_line_MHz": 13.3}}}, "structure": {"cell": {"a": 2.712, "c": 6.644}, "sites": [["Rh", "2d", "1/3", "2/3", 0.3396], ["Pd", "1a", 0, 0, 0]], "relaxed_in": "r²SCAN", "starting_structure": "a calculated one from the Alexandria database"}, "ground_state": {"method": "r²SCAN", "program": "our DFT code", "energy_above_hull_meV_per_atom": 61, "magnetic_order": "none"}, "notes_on_the_results": {"notes": ["By Löwdin's projections, Pd's d orbitals hold 9.22 electrons, and dxy + dx²−y² − (dxz + dyz)/2 − dz² is +0.07, with z along the axis of Vzz. These counts move charge from anions to cations, so they compare only between sites with like neighbours, and to about 0.03 electron. A positive imbalance makes Vzz more positive, but uneven p orbitals, which aren't counted, often outweigh it.", "At Rh, a coarser mesh of k-points may change the gradient by up to a quarter, or by 0.04 × 10²¹ V/m² where it is small."]}, "run_times": {"this_property": ["Our DFT code, r²SCAN single point with electric field gradients (3 atoms, 24,696 k-points): 18 s on 16 vCPUs (AMD EPYC).", "Our DFT code, r²SCAN single point with electric field gradients (3 atoms, 9,000 k-points): 23 s on 4 vCPUs (Intel Xeon).", "Our DFT code, r²SCAN single point (3 atoms, 4,608 k-points): 15 s on 4 vCPUs (Intel Xeon).", "Together these used 7.3 vCPU-minutes."]}}